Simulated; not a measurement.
{"material": "amorphous As₄₃Te₃₂Se₂₅", "family": "infrared chalcogenide glasses", "design": {"base": "As", "second": "Se", "second_percent": 25, "third": "Te", "third_percent": 32, "fourth": null, "fourth_percent": 0}, "nominal_atomic_percent": {"As": 43.0, "Se": 25.0, "Te": 32.0}, "method": "One cell of this glass, which learned potentials quenched from the melt and DFT then relaxed. One cell's values scatter about the glass's. The melts were cooled under a load, which was chosen to bring six trial glasses near their measured densities. So fast a quench leaves more disorder than a real glass has, and the composition may really crystallise or unmix. VASP then calculated the cells in r²SCAN+rVV10 at one k-point, without spin. A cell counts as relaxed if no force is over 0.15 eV/Å. A learned potential proposes how the ions follow a strain or a field, and directions in which it slides are pinned. That can leave one cell's modulus a fifth too high. The moduli are Voigt's averages, an upper bound. Neighbours are counted within 0.4 Å of the sum of their covalent radii but not across four-membered rings, and their means are over the atoms. The mean bond length averages each kind of bond's median. The formation energy is from the elements' crystals and molecules, whose runs had their own cutoff and k-meshes, with no correction. The electrons' responses are plain r²SCAN's. The spectrum is of independent electrons on a finer mesh, with the empty bands raised by HSE06's shift. Tauc's line is fitted where α is 100,000 to 400,000 per cm. The index is at 1550 nm, from that spectrum alone. The index leaves out the defects' absorption, below the Tauc gap or under 0.25 eV in r²SCAN. A nearly gapless cell's index can be a fifth from the others'.", "check_against_measurements": {"summary": "Against measurements on chalcogenide films and glasses, this method's mean error, and its root-mean-square error in a change, were: density 3% low and 4% (32 cases, and 1 with no value); Young's modulus 14% low and 20% (32 cases); index 7% high and 11% (18 cases); dielectric constant κ 4% high and 24% (8 cases, and 2 with no value); Tauc gap 22% low and 29% (27 cases). Over amorphous materials of all sorts, they were 1% high and 2% for 50 bond lengths, and 1% high and 13% for 53 coordination numbers. Between like materials the Tauc gap did no better than predicting no change. There were too few cases to judge dielectric constant κ. No formation energy or thermal conductivity was compared.", "properties": {"density": {"bar": "met", "least_change_taken_as_resolved": "10%"}, "Young's modulus": {"bar": "missed, with an error in a change of 20%, against a bar of 13% and 44% for predicting no change", "least_change_taken_as_resolved": "22%"}, "refractive index": {"bar": "missed, with an error in a change of 11%, against a bar of 3.5% and 22% for predicting no change", "least_change_taken_as_resolved": "13%"}, "mean bond length": {"bar": "missed, with an error in a change of 2.7% among films, against a bar of 2% and 22% for predicting no change", "least_change_taken_as_resolved": "4%"}, "mean coordination number": {"bar": "missed, with an error in a change of 13% (15% among films), against a bar of 10% and 69% for predicting no change", "least_change_taken_as_resolved": "17%"}}, "failed": {"Tauc gap, between like materials": "an error in a change of 29%, against a bar of 9% and 24% for predicting no change"}}, "atoms_in_the_cell": {"As": 44, "Se": 25, "Te": 32}, "density_g_per_cm3": 4.993, "youngs_modulus_gpa": 17.942, "mean_coordination": 2.475, "mean_bond_length_angstrom": 2.562, "formation_energy_ev_per_atom": 0.048, "static_dielectric_constant": 18.377, "refractive_index": 3.658, "tauc_gap_ev": 0.923, "bulk_modulus_gpa": 14.267, "shear_modulus_gpa": 6.952, "electronic_dielectric_constant": 12.451, "hse06_gap_between_levels_at_gamma_ev": 1.287, "failures": [], "structure_from_the_learned_potential": {"cubic_cell_side_angstrom": 14.622, "positions_angstrom": {"As": [[2.306, 5.025, 9.674], [10.996, 2.554, 6.286], [5.531, 2.985, 2.462], [1.702, 13.278, 2.344], [4.574, 13.351, 9.954], [2.772, 9.437, 3.249], [0.425, 11.967, 0.603], [2.28, 5.731, 12.086], [8.918, 9.163, 5.519], [6.83, 9.595, 13.479], [5.423, 12.675, 12.228], [0.769, 8.663, 9.695], [10.043, 7.942, 11.5], [11.758, 4.873, 0.654], [13.704, 14.364, 9.61], [4.276, 2.511, 7.727], [9.94, 8.33, 0.531], [12.822, 2.541, 13.107], [2.693, 11.092, 0.129], [3.353, 13.106, 13.527], [1.555, 11.702, 6.106], [9.387, 0.994, 3.423], [10.933, 5.975, 5.621], [7.573, 12.483, 4.69], [12.76, 2.723, 4.53], [4.295, 6.839, 0.327], [4.564, 2.586, 13.166], [5.956, 4.52, 5.59], [8.561, 1.546, 12.045], [0.233, 12.309, 4.094], [3.599, 8.621, 7.547], [10.546, 11.001, 5.938], [10.543, 7.882, 4.061], [13.073, 9.724, 12.274], [8.115, 14.116, 10.755], [11.297, 8.333, 8.796], [9.983, 0.285, 9.228], [2.88, 7.317, 4.575], [11.749, 12.688, 3.654], [0.307, 0.485, 6.188], [3.651, 4.582, 6.484], [11.394, 2.177, 2.535], [1.813, 12.718, 11.696], [13.235, 2.167, 9.263]], "Se": [[2.519, 3.817, 13.532], [11.046, 4.22, 13.042], [11.61, 13.712, 10.569], [9.095, 6.851, 13.476], [13.612, 10.299, 9.971], [5.419, 8.938, 0.728], [13.214, 13.823, 7.304], [13.936, 3.924, 0.174], [9.962, 0.269, 13.546], [6.031, 12.76, 6.552], [10.056, 0.455, 5.684], [3.756, 3.175, 10.01], [7.465, 10.215, 3.887], [2.379, 13.912, 6.663], [14.38, 2.981, 11.259], [11.732, 10.751, 2.455], [10.093, 2.44, 10.365], [10.619, 10.12, 12.259], [9.769, 13.442, 2.464], [2.68, 0.092, 10.631], [5.331, 10.353, 11.746], [12.799, 5.116, 4.274], [6.214, 0.501, 9.681], [0.489, 2.412, 7.706], [3.56, 10.842, 5.062]], "Te": [[6.982, 10.911, 8.077], [0.647, 1.017, 2.052], [5.833, 13.38, 2.86], [5.679, 1.14, 4.366], [7.858, 2.844, 1.04], [7.673, 14.577, 0.063], [4.196, 1.364, 0.864], [12.393, 9.195, 6.502], [7.657, 11.572, 0.348], [13.045, 6.465, 9.279], [6.823, 3.162, 7.656], [2.802, 10.408, 9.312], [1.084, 7.91, 7.173], [7.723, 8.213, 10.064], [12.988, 7.037, 12.147], [12.698, 0.019, 1.692], [1.889, 9.34, 12.955], [9.635, 11.625, 8.362], [0.139, 9.853, 3.247], [8.882, 6.746, 2.358], [2.826, 3.236, 4.243], [9.241, 6.608, 8.355], [4.427, 6.431, 8.914], [1.691, 7.541, 0.438], [1.574, 5.528, 3.15], [6.69, 7.013, 6.026], [5.296, 6.965, 3.61], [14.428, 13.545, 13.162], [9.232, 4.074, 5.06], [12.535, 7.494, 0.587], [4.717, 6.705, 12.302], [6.46, 4.419, 13.744]]}}, "structure_relaxed_by_dft": {"cubic_cell_side_angstrom": 14.598, "positions_angstrom": {"As": [[2.461, 5.001, 9.637], [10.656, 2.763, 6.36], [5.644, 2.903, 2.308], [1.612, 13.237, 2.341], [4.563, 13.471, 10.13], [2.572, 9.333, 3.239], [0.26, 11.956, 0.618], [2.361, 5.701, 12.057], [8.891, 9.241, 5.595], [6.749, 9.491, 13.38], [5.305, 12.729, 12.416], [0.919, 8.668, 9.752], [10.064, 7.846, 11.512], [11.59, 4.798, 0.349], [13.716, 14.355, 9.414], [4.373, 2.406, 7.675], [10.122, 8.451, 0.528], [12.571, 2.552, 12.592], [2.532, 11.059, 0.195], [3.139, 13.11, 13.57], [1.45, 11.6, 6.107], [9.336, 1.181, 3.479], [10.772, 6.059, 5.609], [7.492, 12.488, 4.82], [12.68, 2.768, 4.868], [4.323, 6.875, 0.383], [4.618, 2.562, 13.037], [6.085, 4.477, 5.536], [8.774, 1.552, 12.045], [0.128, 12.302, 4.102], [3.605, 8.525, 7.415], [10.529, 11.053, 6.125], [10.554, 8.037, 4.095], [13.124, 9.713, 12.26], [8.2, 14.072, 10.848], [11.227, 8.257, 8.824], [9.959, 0.146, 9.14], [2.712, 7.246, 4.603], [11.701, 12.859, 3.801], [0.419, 0.431, 6.068], [3.739, 4.494, 6.415], [11.436, 2.371, 2.736], [1.68, 12.784, 11.656], [13.265, 2.177, 8.961]], "Se": [[2.575, 3.774, 13.489], [10.937, 4.354, 12.65], [11.686, 13.564, 10.406], [9.107, 6.924, 13.596], [13.692, 10.259, 9.946], [5.318, 9.062, 0.705], [13.179, 13.829, 7.128], [13.669, 3.642, 14.521], [10.203, 0.314, 13.575], [5.918, 12.615, 6.681], [9.918, 0.599, 5.759], [3.93, 3.15, 9.974], [7.481, 10.261, 3.919], [2.36, 13.75, 6.765], [14.303, 3.111, 10.955], [11.602, 10.842, 2.706], [10.251, 2.332, 10.207], [10.646, 10.047, 12.244], [9.684, 13.556, 2.604], [2.665, 0.253, 10.797], [5.273, 10.452, 11.745], [12.922, 5.168, 4.748], [6.275, 0.615, 9.926], [0.69, 2.327, 7.586], [3.441, 10.751, 5.008]], "Te": [[6.888, 10.738, 8.132], [0.61, 1.032, 2.097], [5.836, 13.311, 2.918], [5.718, 1.144, 4.288], [7.962, 2.687, 0.95], [7.832, 14.437, 14.477], [4.283, 1.274, 0.74], [12.35, 9.155, 6.587], [7.826, 11.406, 0.205], [13.032, 6.414, 9.269], [6.92, 3.027, 7.565], [2.85, 10.384, 9.138], [1.103, 7.659, 7.286], [7.732, 8.088, 10.15], [13.06, 7.036, 12.107], [12.597, 0.138, 1.85], [1.869, 9.321, 12.948], [9.506, 11.495, 8.543], [14.533, 9.826, 3.297], [8.806, 7.08, 2.37], [2.887, 3.199, 4.217], [9.202, 6.59, 8.239], [4.531, 6.456, 8.902], [1.693, 7.408, 0.391], [1.481, 5.444, 3.136], [6.74, 7.01, 5.925], [5.145, 6.958, 3.638], [14.252, 13.537, 13.133], [9.229, 4.211, 4.602], [12.596, 7.311, 0.631], [4.811, 6.652, 12.323], [6.493, 4.387, 13.716]]}}, "run_times": ["melt and quench on a learned NEP in LAMMPS, and an anneal on PET-MAD-S 1.6, 6 runs (97 to 101 atoms): 673 to 847 s each on 4 vCPUs (Intel Xeon).", "r²SCAN+rVV10 relaxation in VASP, 6 runs (97 to 101 atoms): 513 to 1,456 s each on 16 vCPUs (AMD EPYC, Intel Xeon).", "r²SCAN response to a field in VASP, with no result: 62 s on 16 vCPUs (Intel Xeon).", "r²SCAN+rVV10 elastic constants in VASP, 6 runs (97 to 101 atoms): 599 to 1,337 s each on 16 vCPUs (AMD EPYC, Intel Xeon).", "HSE06 levels in VASP, 4 runs (97 to 101 atoms): 156 to 240 s each on 16 vCPUs (AMD EPYC, Intel Xeon).", "r²SCAN optical spectrum in VASP, 4 runs (97 to 101 atoms): 420 to 562 s each on 16 vCPUs (AMD EPYC, Intel Xeon).", "r²SCAN response to a field in VASP, 3 runs (99 to 101 atoms): 3,053 to 7,037 s each on 16 vCPUs (AMD EPYC, Intel Xeon).", "r²SCAN+rVV10 force constants in VASP, 3 runs (99 to 101 atoms): 534 to 616 s each on 16 vCPUs (AMD EPYC, Intel Xeon)."]}